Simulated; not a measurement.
{"material": "amorphous Pb₄₈Te₅₂ oxide", "family": "optical oxide films and glasses", "design": {"base": "Pb", "second": "Te", "second_percent": 52, "third": null, "third_percent": 0, "fourth": null, "fourth_percent": 0}, "nominal_atomic_percent": {"O": 60.32, "Pb": 19.05, "Te": 20.63}, "method": "One cell of this glass, which learned potentials quenched from the melt and DFT then relaxed. One cell's values scatter about the glass's. Springs kept the hot anions from pairing. So fast a quench leaves more disorder than a real glass has, and the composition may really crystallise or unmix. VASP then calculated the cells in r²SCAN+rVV10 at one k-point, without spin. A cell counts as relaxed if no force is over 0.15 eV/Å. A learned potential proposes how the ions follow a strain or a field, and directions in which it slides are pinned. That can leave one cell's modulus a fifth too high. The moduli are Voigt's averages, an upper bound. Neighbours are counted within 1.32 times the cation's usual distance to its three nearest anions, and their means are over the cations. The mean bond length averages each kind of bond's median. The formation energy is from the elements' crystals and molecules, whose runs had their own cutoff and k-meshes, with no correction. The electrons' responses are plain r²SCAN's. The spectrum is of independent electrons on a finer mesh, with the empty bands raised by HSE06's shift. Tauc's line is fitted where α is 30,000 to 200,000 per cm, and no gap is given where it ends well below the cells' lowest transitions. The index is at 633 nm, from ε∞ in a finite field, with that spectrum's dispersion.", "check_against_measurements": {"summary": "Against measurements on dense films and bulk glasses of oxides and oxynitrides, this method's mean error, and its root-mean-square error in a change, were: density 1% low and 5% (45 cases); Young's modulus 18% low and 21% (29 cases); index 1% high and 3% (34 cases); dielectric constant κ 3% low and 37% (76 cases); Tauc gap 13% low and 23% (31 cases, and 1 with no value). Over amorphous materials of all sorts, they were 1% high and 2% for 50 bond lengths, and 1% high and 13% for 53 coordination numbers. No formation energy or thermal conductivity was compared.", "properties": {"density": {"bar": "met", "least_change_taken_as_resolved": "12%"}, "Young's modulus": {"bar": "missed, with an error in a change of 21% (23% among films), against a bar of 11% and 64% for predicting no change", "least_change_taken_as_resolved": "26%"}, "refractive index": {"bar": "missed, with an error in a change of 4.1% among films, against a bar of 3.5% and 19% for predicting no change", "least_change_taken_as_resolved": "7%"}, "dielectric constant κ": {"bar": "missed, with an error in a change of 37% (45% among films), against a bar of 15% and 90% for predicting no change", "least_change_taken_as_resolved": "57%"}, "Tauc gap": {"bar": "missed, with an error in a change of 23%, against a bar of 9% and 39% for predicting no change", "least_change_taken_as_resolved": "26%"}, "mean bond length": {"bar": "missed, with an error in a change of 2.7% among films, against a bar of 2% and 22% for predicting no change", "least_change_taken_as_resolved": "4%"}, "mean coordination number": {"bar": "missed, with an error in a change of 13% (15% among films), against a bar of 10% and 69% for predicting no change", "least_change_taken_as_resolved": "17%"}}}, "atoms_in_the_cell": {"O": 61, "Pb": 19, "Te": 21}, "density_g_per_cm3": 6.727, "youngs_modulus_gpa": 25.957, "mean_coordination": 4.475, "mean_bond_length_angstrom": 2.256, "formation_energy_ev_per_atom": -1.206, "bulk_modulus_gpa": 22.007, "shear_modulus_gpa": 9.957, "hse06_gap_between_levels_at_gamma_ev": 3.654, "failures": ["It gave no response to a field. The electrons didn't reach self-consistency."], "structure_from_the_learned_potential": {"cubic_cell_side_angstrom": 12.269, "positions_angstrom": {"O": [[9.878, 10.698, 1.589], [5.164, 1.377, 8.427], [8.237, 5.02, 11.097], [2.627, 6.073, 2.776], [4.213, 2.159, 10.93], [12.267, 9.723, 3.482], [6.479, 8.859, 7.643], [2.554, 12.198, 7.337], [7.15, 4.603, 4.256], [4.504, 10.656, 6.57], [3.193, 0.013, 0.768], [7.474, 8.678, 5.069], [12.121, 4.545, 11.086], [0.52, 11.449, 1.302], [9.253, 9.751, 7.41], [8.735, 1.137, 1.725], [12.061, 10.403, 11.266], [6.563, 3.554, 7.417], [0.904, 3.836, 3.362], [10.592, 0.441, 12.134], [5.926, 7.082, 3.737], [1.577, 11.737, 9.705], [5.171, 10.431, 3.728], [5.97, 6.819, 9.782], [0.783, 9.218, 8.094], [7.145, 11.452, 8.16], [10.438, 11.882, 4.243], [9.655, 4.194, 2.646], [0.294, 7.339, 10.78], [1.636, 1.313, 2.681], [3.688, 7.943, 8.376], [0.11, 5.727, 1.686], [11.79, 7.428, 6.286], [11.37, 0.331, 9.637], [8.784, 7.823, 9.541], [0.661, 11.924, 5.227], [10.702, 5.926, 9.053], [9.02, 2.472, 4.653], [5.593, 0.924, 2.741], [1.978, 5.221, 5.522], [3.627, 0.439, 4.757], [6.409, 2.239, 0.201], [3.379, 5.644, 10.159], [0.907, 1.93, 8.465], [2.192, 3.684, 0.271], [10.351, 1.423, 6.927], [11.882, 3.975, 6.733], [1.692, 2.43, 5.873], [7.233, 5.338, 1.488], [4.553, 9.128, 11.365], [8.589, 1.85, 8.903], [2.349, 8.809, 0.857], [4.527, 6.946, 0.957], [9.216, 3.868, 7.19], [8.853, 6.824, 3.848], [9.186, 6.897, 6.991], [3.762, 3.693, 7.66], [7.59, 11.49, 3.534], [2.176, 8.423, 5.802], [6.501, 0.357, 10.57], [7.28, 7.488, 12.12]], "Pb": [[10.532, 5.525, 5.645], [0.11, 3.41, 1.113], [4.526, 8.402, 6.098], [2.343, 3.462, 10.25], [4.847, 11.442, 8.866], [11.778, 9.349, 1.237], [6.825, 8.875, 10.366], [2.122, 6.24, 0.264], [8.053, 5.428, 8.71], [10.991, 3.0, 8.809], [2.877, 2.69, 4.048], [7.215, 9.362, 2.912], [1.689, 9.269, 10.245], [5.021, 5.403, 2.652], [9.351, 6.224, 1.742], [6.905, 0.089, 1.018], [3.954, 2.237, 0.978], [8.709, 12.047, 9.759], [11.427, 1.806, 4.899]], "Te": [[7.476, 10.159, 6.737], [7.345, 6.68, 4.967], [10.072, 8.074, 8.195], [0.654, 0.091, 8.152], [8.098, 3.276, 3.213], [6.695, 5.704, 11.94], [2.833, 11.269, 5.69], [0.075, 0.001, 11.288], [1.53, 3.996, 6.919], [1.193, 7.617, 7.167], [11.13, 6.131, 10.902], [2.134, 11.809, 2.238], [11.575, 10.572, 4.973], [5.925, 12.095, 4.249], [4.227, 8.847, 0.899], [8.525, 2.115, 6.959], [10.372, 0.219, 1.838], [6.099, 2.2, 10.573], [0.946, 5.735, 3.499], [4.459, 6.269, 8.766], [5.055, 2.557, 6.966]]}}, "structure_relaxed_by_dft": {"cubic_cell_side_angstrom": 12.329, "positions_angstrom": {"O": [[9.944, 10.75, 1.611], [5.187, 1.432, 8.453], [8.283, 5.101, 11.239], [2.612, 6.028, 2.774], [4.245, 2.19, 10.972], [12.328, 9.777, 3.505], [6.481, 8.885, 7.644], [2.533, 12.223, 7.361], [7.259, 4.663, 4.273], [4.506, 10.734, 6.609], [3.157, 0.066, 0.728], [7.562, 8.744, 5.103], [12.21, 4.581, 11.117], [0.519, 11.526, 1.311], [9.231, 9.793, 7.497], [8.786, 1.123, 1.695], [12.139, 10.453, 11.315], [6.555, 3.65, 7.521], [0.877, 3.83, 3.352], [10.651, 0.391, 12.187], [6.006, 7.15, 3.782], [1.578, 11.793, 9.744], [5.199, 10.488, 3.77], [6.014, 6.789, 9.775], [0.784, 9.217, 8.185], [7.122, 11.462, 8.23], [10.518, 11.933, 4.252], [9.698, 4.211, 2.619], [0.341, 7.359, 10.844], [1.633, 1.312, 2.679], [3.713, 7.942, 8.441], [0.121, 5.729, 1.68], [11.852, 7.455, 6.361], [11.432, 0.314, 9.677], [8.829, 7.858, 9.604], [0.668, 11.942, 5.27], [10.794, 5.987, 9.116], [9.127, 2.568, 4.694], [5.558, 0.91, 2.746], [1.959, 5.191, 5.515], [3.623, 0.451, 4.813], [6.4, 2.236, 0.206], [3.452, 5.617, 10.176], [0.911, 1.901, 8.477], [2.217, 3.712, 0.244], [10.409, 1.452, 6.953], [11.949, 3.963, 6.752], [1.68, 2.425, 5.885], [7.218, 5.388, 1.515], [4.551, 9.065, 11.423], [8.651, 1.861, 8.909], [2.407, 8.858, 0.914], [4.54, 6.951, 1.011], [9.283, 3.905, 7.242], [8.924, 6.887, 3.877], [9.218, 6.944, 7.056], [3.743, 3.69, 7.585], [7.589, 11.591, 3.499], [2.151, 8.504, 5.884], [6.532, 0.404, 10.606], [7.254, 7.537, 12.192]], "Pb": [[10.583, 5.541, 5.716], [0.123, 3.419, 1.075], [4.515, 8.47, 6.134], [2.36, 3.486, 10.28], [4.798, 11.561, 8.886], [11.865, 9.409, 1.25], [6.798, 8.879, 10.372], [2.162, 6.25, 0.274], [8.127, 5.448, 8.816], [11.08, 2.998, 8.844], [2.868, 2.692, 4.05], [7.265, 9.432, 2.933], [1.72, 9.309, 10.313], [5.079, 5.441, 2.733], [9.373, 6.25, 1.75], [6.919, 0.09, 1.022], [3.962, 2.264, 0.972], [8.72, 12.122, 9.786], [11.538, 1.81, 4.917]], "Te": [[7.477, 10.21, 6.797], [7.429, 6.773, 5.002], [10.091, 8.126, 8.248], [0.66, 0.067, 8.192], [8.168, 3.312, 3.256], [6.712, 5.751, 12.029], [2.84, 11.324, 5.706], [0.063, 12.315, 11.324], [1.535, 3.99, 6.923], [1.192, 7.646, 7.228], [11.233, 6.171, 10.957], [2.143, 11.885, 2.211], [11.624, 10.617, 4.991], [5.938, 12.163, 4.251], [4.279, 8.848, 0.911], [8.615, 2.162, 6.983], [10.419, 0.215, 1.821], [6.121, 2.234, 10.643], [0.926, 5.72, 3.486], [4.492, 6.268, 8.77], [5.125, 2.603, 6.984]]}}, "run_times": ["melt and quench on the learned potential PET-MAD-S 1.6 (with VASP's single points, to correct its pressure), 6 runs (98 to 101 atoms): 4,454 to 5,126 s each on 4 vCPUs (Intel Xeon).", "r²SCAN+rVV10 relaxation in VASP, 6 runs (98 to 101 atoms): 620 to 4,064 s each on 16 vCPUs (AMD EPYC, Intel Xeon).", "r²SCAN response to a field in VASP, 3 runs (98 to 101 atoms): 1,217 to 2,697 s each on 16 vCPUs (AMD EPYC, Intel Xeon).", "r²SCAN+rVV10 force constants in VASP, 3 runs (98 to 101 atoms): 852 to 1,118 s each on 16 vCPUs (AMD EPYC, Intel Xeon).", "r²SCAN+rVV10 elastic constants in VASP, 6 runs (98 to 101 atoms): 1,243 to 1,609 s each on 16 vCPUs (AMD EPYC, Intel Xeon).", "HSE06 levels in VASP, 4 runs (98 to 101 atoms): 313 to 456 s each on 16 vCPUs (AMD EPYC, Intel Xeon).", "r²SCAN optical spectrum in VASP, 4 runs (98 to 101 atoms): 744 to 2,589 s each on 16 vCPUs (AMD EPYC, Intel Xeon).", "r²SCAN response to a field in VASP, with no result: 7,435 s on 16 vCPUs (AMD EPYC)."]}